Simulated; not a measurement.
{"formula": "BiScS3", "space_group": "R3c", "property": "barrier to an atom's migration", "of": {"atom": "S", "mechanism": "interstitial", "path": "the easiest that leads in all three directions"}, "method": {"name": "r²SCAN in a supercell, on paths from nudged elastic bands in the learned potential PET-MAD", "program": "The DFT code, with UPET 0.3.1 and ASE 3.30 for the paths", "known_error": "For insulators' own interstitials we have compared only four barriers with measurements, and plain r²SCAN was 0.2 to 0.4 eV too low for F in three fluorites, and 0.06 for Ag in AgBr."}, "notes": ["The barrier is the least energy, above the lowest form of one isolated interstitial, at which the hops that were found join into one network in three directions. The energy to make the interstitial, its binding to other defects, and zero-point motion are left out.", "The supercell has 80 atoms and repeats every 13.7 Å, with the crystal's lattice held. The supercell is neutral, but its interstitial may pass charge to the crystal's bands, and a real one may be charged.", "The potential's own figures, the hops' lengths and the size corrections come from structures that the learned potential PET-MAD relaxed and DFT didn't. The potential was trained on r²SCAN.", "Each energy has its own size correction, for the strain between the defect and its periodic copies, which the potential finds in a cell of 320 atoms.", "For such a defect a potential can be much farther from DFT than for a simple ion in a salt.", "The search follows a limited number of forms and hops, and can miss a lower path.", "Fixed settings of the search for hops, unless a run says otherwise: BFGS relaxes the defect's forms to 0.015 eV/Å or for 150 steps, whichever comes first. Each hop is first relaxed halfway along, in up to 5 of the roomiest ways past the atoms in between. Only hops that may bear on a barrier, and a few more, get a band, by one of those ways. Another way gets one only if its middle lies below that band's top, so a lower way can be missed. A band starts with 5 to 9 images between its ends, and has springs of 1 eV/Å² and the improved tangent. FIRE moves it to 0.3 eV/Å or for 25 steps, and then, with its top image climbing and looser limits for the others, to 0.04 eV/Å or for 80 steps. A band that passes a resting place is split there. A top image that hasn't settled is then moved on its own, by BFGS. A hop is given up if its ends relax to other places, if over 0.12 eV/Å is left on its top image, or if an atom jumps over 2.2 Å between images. In a larger cell BFGS relaxes each form and saddle to 0.01 eV/Å or for 110 steps, with a saddle kept from moving along its unstable mode, or along its band if none is found. It counts as lost there if its fastest atom's distance to one of its 4 nearest neighbours changes by over 0.3 Å. Any band still running 120 minutes into the search is stopped, and so is any relaxation at 180 minutes.", "Fixed settings of the denser bands in PET-MAD: up to 12 hops that still have no saddle, and may decide the easiest path or the barrier that was asked for, get such bands from two starts, and keep the lower. Those have 7 to 35 images between their ends, whatever number the run has set, and springs of 5 eV/Å². FIRE moves them whole for up to 250 steps, and only then do their top images climb, by BFGS. They are given up 220 minutes into the search, and in this potential the search's other two limits on time are 180 minutes longer than usual.", "Fixed settings of DFT's correction of a hop: it takes up to 10 quasi-Newton steps, which start from the potential's force constants and move no atom over 0.2 Å. They end once the next is predicted to change the energy by under 0.02 eV, or 0.06 after the last that is allowed, and that change is added. A saddle whose first forces reach 0.15 eV/Å (rms) is also tested by a step off it, if any step is left.", "The values leave out spin–orbit coupling.", "The remaining notes are on the crystal's structure and ground state.", "Without spin–orbit coupling, the gap in r²SCAN of a compound of Pb, Bi or Po can be far wider than the real one, as it is in PbTe and Bi₂Te₃.", "With spin–orbit coupling a gap in r²SCAN is usually too narrow, so it needn't be nearer the real one than the gap without."], "values": {"barrier_in_all_three_directions_eV": 0.53, "hops_calculated_in_DFT": [{"between": "form A and form A", "atoms_move_by_Å": [1.88, 1.09, 1.05], "saddle_above_the_lowest_form_eV": 0.45}, {"between": "form A and form B", "only_turns_in_place": true, "atoms_move_by_Å": [1.08, 0.99], "saddle_above_the_lowest_form_eV": 0.53}, {"between": "form A and form B", "atoms_move_by_Å": [2.91, 1.09, 0.95], "saddle_above_the_lowest_form_eV": 0.53}, {"between": "form A and form B", "atoms_move_by_Å": [2.64, 1.05, 0.95], "saddle_above_the_lowest_form_eV": 0.53}], "energy_above_the_lowest_form_eV": {"form A": 0.0, "form B": 0.51}, "neighbours_of_the_atom_that_moves_farthest": {"at_the_limiting_saddle": "1 Sc at 2.48 Å, 1 Bi at 2.94 Å and 1 S at 2.07 Å", "nearest_other_atom_there": "S at 3.11 Å", "nearest_Sc_there_had_they_not_moved": "2.33 Å"}, "size_correction_in_the_barrier_eV": -0.02, "by_the_learned_potential_alone": {"barrier_in_all_three_directions_eV": 0.48, "energies_along_the_limiting_hop_without_size_correction_eV": [0.0, 0.15, 0.38, 0.51, 0.01, 0.16, 0.35, 0.5, 0.48], "limiting_hop_bows_by_Å": 1.0}}, "structure": {"cell": {"a": 6.83, "c": 17.834}, "sites": [["Bi", "6a", 0, 0, 0], ["Sc", "6a", 0, 0, 0.1996], ["S", "18b", 0.0614, 0.3481, 0.2727]], "relaxed_in": "r²SCAN", "starting_structure": "a calculated one, made by putting other elements into a structure from the Materials Project or the Crystallography Open Database and relaxing it with the learned potential PET-OMat"}, "ground_state": {"method": "r²SCAN", "program": "dft", "energy_above_hull_meV_per_atom": 38, "magnetic_order": "none"}, "notes_on_the_results": {"notes": ["As the potential relaxes it, without DFT, the interstitial can rest in several forms. Form A is a pair of S atoms 2.07 Å apart, in place of one on a site of S. Form B, which is 0.46 eV higher, is a pair of S atoms 2.07 Å apart, in place of one on a site of S. Form C, which is 0.51 eV higher, is a pair of S atoms 2.04 Å apart, in place of one on a site of S.", "For the interstitial, DFT's energy is that of a structure which the potential relaxed and DFT didn't, since DFT's forces on it were already small.", "In the potential, and before any correction for the cell's size, the limiting hop has a resting place on the way, 0.49 eV below the saddle.", "The interstitial and the saddle were both started with a spin, and ended with none.", "On the potential's interstitial and saddle, r²SCAN found forces of 0.05 eV/Å (rms). Relaxing the saddle in r²SCAN moved atoms by up to 0.11 Å. That took 1 step for the saddle.", "Of 26 candidate hops, the potential has a finished band for 12. The search dropped 4 of the 26 beforehand, for lying over about 5 eV halfway or for sliding to another resting place. With no correction for the cell's size, it has the limiting hop's top at 0.51 eV. The lowest hops that this calculation left to the potential are one from form B to form C, of 1.60 Å, with its top at 0.73 eV; one from form A to form B, in which 3 atoms move together, by 2.96, 1.09 and 0.95 Å, at 0.77 eV; one from form A to form A, in which 3 atoms move together, by 2.83, 1.09 and 1.09 Å, at 0.80 eV. Those with no finished band include one from form B to form C, in which 3 atoms move, by 2.15, 1.00 and 0.95 Å, whose roughly relaxed middle lies at 0.28 eV (though its saddle is probably over 0.51).", "The easiest path, which crosses the crystal along ⟨−1 1 1⟩, or along a like direction in a separate row, takes 0.45 eV, by a calculation that rests partly on structures which only the potential relaxed.", "In the supercell the potential has 0.47 eV for the saddle that limits its own easiest path, and on the same structures, with no atom moved, a second potential, PET-OMat, has 0.46 eV."]}, "run_times": {"this_property": ["The learned potential PET-MAD, relaxations and nudged elastic bands for an interstitial's hops, then single points of the smaller cell in PET-OMat (81 atoms, at least 12 paths, minima and saddles relaxed again with 321 atoms): 4.0 h on 16 vCPUs (AMD EPYC).", "The learned potential PET-MAD, finite-difference Hessian to precondition DFT's steps, 6 runs (81 atoms): 49 to 70 s each on 4 vCPUs (AMD EPYC), summing to 5.7 min.", "r²SCAN single point, 11 runs (81 atoms, 1 k-point, spin-polarised): 19 to 25 s each on 16 vCPUs (AMD EPYC), summing to 4.0 min.", "Together these used 66 vCPU-hours."]}}